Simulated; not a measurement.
{"formula": "BaO", "space_group": "Fm-3m", "property": "an insulator's quasiparticle gap, as photoemission measures it", "method": {"name": "G₀W₀, starting from the crystal as relaxed in r²SCAN", "program": "dft", "settings": {"start": "r²SCAN"}, "as_run": ["G₀W₀ from r²SCAN, by the DFT code, on the structure that r²SCAN relaxed in the DFT code, with the screening's full dependence on frequency and without spin–orbit coupling or phonons."], "by_quantity": ["band gap, least direct gap: G₀W₀ from r²SCAN"], "in_general": "One step of many-body perturbation theory corrects a starting functional's band edges for screened exchange and correlation. Excitons, phonons and spin–orbit coupling, which usually lower absorption edges, are left out. Started from r²SCAN it averaged 0.1 eV above 24 simple solids' measured gaps, and started from HSE06 0.3, scattering by 0.2. From r²SCAN, shallow filled d levels left gaps too narrow, by 1.4 eV in CuCl and 0.5 in ZnO, probably partly because our basis is incomplete. The DFT code calculates the quasiparticle levels. Our own scripts extrapolate them in plane waves and k-points, interpolate the corrections onto the crystal's denser bands, and for heavy atoms may estimate spin–orbit coupling from its effect in r²SCAN."}, "notes": ["G₀W₀ from r²SCAN, by the DFT code, on the structure that r²SCAN relaxed in the DFT code, with the screening's full dependence on frequency and without spin–orbit coupling or phonons."], "values": {"band_gap_by_G₀W₀_from_r²SCAN_in_eV": 3.84, "least_direct_gap_by_G₀W₀_from_r²SCAN_in_eV": 3.84, "excess_of_the_least_direct_gap_over_the_band_gap_by_G₀W₀_from_r²SCAN_in_eV": 0}, "structure": {"cell": {"a": 5.544}, "sites": [["Ba", "4a", 0, 0, 0], ["O", "4b", 0.5, 0.5, 0.5]], "relaxed_in": "r²SCAN", "starting_structure": "a measured one from the Crystallography Open Database"}, "notes_on_the_results": {"notes": ["Band gap by G₀W₀: 3.84 eV, direct, at X.", "In r²SCAN, G₀W₀'s two edge states lie 2.38 eV apart. With bare exact exchange in place of r²SCAN's exchange and correlation they would lie 11.0 eV apart, so screening takes back 7.2 eV. The quasiparticles' weights Z are 0.75 at the top and 0.84 at the bottom.", "Convergence: 128 k-points, with the screening and the empty bands cut off at 100 eV, give an unconverged 3.21 eV. Extrapolating the mesh, from 64 and 128 points, changes that by +0.02 eV. Extrapolating the basis, by runs with harder PAW files and cutoffs of up to 600 eV on a coarser mesh, changes it by +0.61 eV. The numerical error is about ±0.07 eV, mostly from the basis.", "Spin–orbit coupling narrows r²SCAN's gap by 0.04 eV."], "on_the_method": {"caveats": ["The numerical error is about ±0.07 eV, mostly from the basis."], "uncertainty_of_the_calculation": {"band gap": "0.07 eV"}}}, "run_times": {"this_calculation": ["G₀W₀@r²SCAN quasiparticle energies with their ground state, 6 runs (2 atoms): from 2 s (2×2×2 k-mesh, 105 bands, 100 eV screening cutoff) to 92 s (2×2×2 k-mesh, 1,430 bands, 600 eV screening cutoff) on 4 vCPUs (Intel Xeon), summing to 2.5 min.", "r²SCAN single point with band energies (2 atoms, 6×6×6 k-mesh, bands at 9 k-points): 1 s on 4 vCPUs (Intel Xeon).", "r²SCAN+SOC single point with band energies (2 atoms, 6×6×6 k-mesh, with a search for the band edges over many further k-points): 5 s on 4 vCPUs (Intel Xeon).", "Together these used 10 vCPU-minutes."]}}